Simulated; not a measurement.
{"material": "amorphous Sr₀.₉Si₀.₁O₁.₁ on 4H-SiC", "family": "amorphous insulators on GaN and silicon carbide", "design": {"channel": "4H-SiC", "host": "Sr", "guest": "Si", "share": 0.1, "nitrogen": 0}, "what": "one periodic stack of amorphous Sr₀.₉Si₀.₁O₁.₁ and 4H-SiC(0001), with two interfaces", "formula": "Sr41C120H24O63Si125", "method": "Quenched from the melt with the learned potential PET-MAD, and partly relaxed in r²SCAN with the channel's inner planes held. The barriers use this stack's line-up, HSE06 edges for the channel, and dielectric-dependent PBE0 edges for the vibrating glass. The channel is two mirrored halves, whose backs are capped with hydrogen and face each other across a gap.", "check_against_measurements": {"summary": "Barriers for holes were compared with 18 photoemission values from three groups, mostly of simple oxides on GaN. A change of insulator within one group's values was 0.63 eV off, against 1.03 eV for predicting no change, but among the metal oxides alone it was hardly better than predicting no change. Barriers for electrons failed the same check (1.6 eV off, no better than no change), and oxynitrides, the interface's own dipole and the other properties are unchecked.", "properties": {"barrier for holes": {"bar": "missed, with an error in a change of 0.63 eV, where 0.5 was allowed and predicting no change gives 1.03", "least_change_taken_as_resolved": "0.65 eV"}}, "failed": {"barrier for electrons": "an error in a change of 1.63 eV, against a bar of 0.50 and 1.60 for predicting no change"}}, "caveats": ["The hybrid's gaps of these glasses can miss those of real films by about 2 eV either way. Silica's is 9.9 eV against a measured 8.9 (Afanas'ev and Stesmans, 2000), and MgO's barriers on GaN are 2.3 eV for holes and 0.1 for electrons, against a measured 1.2 and 2.8 (Supardan and colleagues, 2019)."], "caution": "Some of these results are doubtful; see the notes after them.", "quench_ps": 14.1, "barriers_ev": {"electrons": -0.463, "holes": 2.044}, "r2scan_gap_at_one_k_point_ev": 1.63, "largest_force_left_ev_angstrom": 0.031, "structure_from_learned_potential": {"lattice_angstrom": [[9.228, 5.328, 0.0], [-9.228, 5.328, 0.0], [0.0, 0.0, 50.032]], "sites_fractional": [["Si", 0.0001, 0.4996, 0.5501], ["Si", 0.1691, 0.8335, 0.5515], ["Si", 0.9997, 0.9978, 0.5496], ["Si", 0.164, 0.3325, 0.5499], ["Si", 0.3404, 0.6689, 0.5496], ["Si", 0.3321, 0.1698, 0.5496], ["Si", 0.5002, 0.5015, 0.5457], ["Si", 0.6685, 0.837, 0.5398], ["Si", 0.5006, 0.0073, 0.5491], ["Si", 0.6668, 0.3386, 0.5463], ["Si", 0.8381, 0.6699, 0.5452], ["Si", 0.8313, 0.1685, 0.5502], ["C", 0.1702, 0.6674, 0.5372], ["C", 0.3321, 0.0015, 0.5365], ["C", 0.1645, 0.1664, 0.5363], ["C", 0.3331, 0.5, 0.5358], ["C", 0.5014, 0.8383, 0.5351], ["C", 0.4991, 0.3349, 0.5345], ["C", 0.6681, 0.6686, 0.5338], ["C", 0.836, 0.0041, 0.5354], ["C", 0.6678, 0.1711, 0.5358], ["C", 0.8358, 0.5022, 0.5345], ["C", 0.0042, 0.8351, 0.5357], ["C", 0.9984, 0.3327, 0.5364], ["Si", 0.1671, 0.6667, 0.4988], ["Si", 0.3324, 0.0001, 0.4985], ["Si", 0.1663, 0.1665, 0.4983], ["Si", 0.332, 0.4992, 0.4978], ["Si", 0.499, 0.8342, 0.4969], ["Si", 0.4989, 0.3326, 0.4971], ["Si", 0.6668, 0.6664, 0.496], ["Si", 0.835, 0.0021, 0.497], ["Si", 0.667, 0.1678, 0.4978], ["Si", 0.8346, 0.5001, 0.4971], ["Si", 0.0023, 0.8342, 0.4978], ["Si", 0.9996, 0.3333, 0.4984], ["C", 0.1667, 0.5, 0.4849], ["C", 0.3333, 0.8333, 0.4849], ["C", 0.1667, 1.0, 0.4849], ["C", 0.3333, 0.3333, 0.4849], ["C", 0.5, 0.6667, 0.4849], ["C", 0.5, 0.1667, 0.4849], ["C", 0.6667, 0.5, 0.4849], ["C", 0.8333, 0.8333, 0.4849], ["C", 0.6667, 1.0, 0.4849], ["C", 0.8333, 0.3333, 0.4849], ["C", 0.0, 0.6667, 0.4849], ["C", 0.0, 0.1667, 0.4849], ["Si", 0.1667, 0.5, 0.4471], ["Si", 0.3333, 0.8333, 0.4471], ["Si", 0.1667, 1.0, 0.4471], ["Si", 0.3333, 0.3333, 0.4471], ["Si", 0.5, 0.6667, 0.4471], ["Si", 0.5, 0.1667, 0.4471], ["Si", 0.6667, 0.5, 0.4471], ["Si", 0.8333, 0.8333, 0.4471], ["Si", 0.6667, 1.0, 0.4471], ["Si", 0.8333, 0.3333, 0.4471], ["Si", 0.0, 0.6667, 0.4471], ["Si", 0.0, 0.1667, 0.4471], ["C", 0.1667, 0.6667, 0.4345], ["C", 0.3333, 0.0, 0.4345], ["C", 0.1667, 0.1667, 0.4345], ["C", 0.3333, 0.5, 0.4345], ["C", 0.5, 0.8333, 0.4345], ["C", 0.5, 0.3333, 0.4345], ["C", 0.6667, 0.6667, 0.4345], ["C", 0.8333, 0.0, 0.4345], ["C", 0.6667, 0.1667, 0.4345], ["C", 0.8333, 0.5, 0.4345], ["C", 0.0, 0.8333, 0.4345], ["C", 0.0, 0.3333, 0.4345], ["Si", 0.1667, 0.6667, 0.3968], ["Si", 0.3333, 0.0, 0.3968], ["Si", 0.1667, 0.1667, 0.3968], ["Si", 0.3333, 0.5, 0.3968], ["Si", 0.5, 0.8333, 0.3968], ["Si", 0.5, 0.3333, 0.3968], ["Si", 0.6667, 0.6667, 0.3968], ["Si", 0.8333, 0.0, 0.3968], ["Si", 0.6667, 0.1667, 0.3968], ["Si", 0.8333, 0.5, 0.3968], ["Si", 0.0, 0.8333, 0.3968], ["Si", 0.0, 0.3333, 0.3968], ["C", 1.0, 0.5, 0.3843], ["C", 0.1667, 0.8333, 0.3843], ["C", 0.0, 0.0, 0.3843], ["C", 0.1667, 0.3333, 0.3843], ["C", 0.3333, 0.6667, 0.3843], ["C", 0.3333, 0.1667, 0.3843], ["C", 0.5, 0.5, 0.3843], ["C", 0.6667, 0.8333, 0.3843], ["C", 0.5, 1.0, 0.3843], ["C", 0.6667, 0.3333, 0.3843], ["C", 0.8333, 0.6667, 0.3843], ["C", 0.8333, 0.1667, 0.3843], ["Si", 1.0, 0.5, 0.3464], ["Si", 0.1667, 0.8333, 0.3464], ["Si", 0.0, 0.0, 0.3464], ["Si", 0.1667, 0.3333, 0.3464], ["Si", 0.3333, 0.6667, 0.3464], ["Si", 0.3333, 0.1667, 0.3464], ["Si", 0.5, 0.5, 0.3464], ["Si", 0.6667, 0.8333, 0.3464], ["Si", 0.5, 1.0, 0.3464], ["Si", 0.6667, 0.3333, 0.3464], ["Si", 0.8333, 0.6667, 0.3464], ["Si", 0.8333, 0.1667, 0.3464], ["C", 0.1667, 0.6667, 0.3338], ["C", 0.3333, 0.0, 0.3338], ["C", 0.1667, 0.1667, 0.3338], ["C", 0.3333, 0.5, 0.3338], ["C", 0.5, 0.8333, 0.3338], ["C", 0.5, 0.3333, 0.3338], ["C", 0.6667, 0.6667, 0.3338], ["C", 0.8333, 0.0, 0.3338], ["C", 0.6667, 0.1667, 0.3338], ["C", 0.8333, 0.5, 0.3338], ["C", 0.0, 0.8333, 0.3338], ["C", 0.0, 0.3333, 0.3338], ["H", 0.1667, 0.6667, 0.3124], ["H", 0.3333, 0.0, 0.3124], ["H", 0.1667, 0.1667, 0.3124], ["H", 0.3333, 0.5, 0.3124], ["H", 0.5, 0.8333, 0.3124], ["H", 0.5, 0.3333, 0.3124], ["H", 0.6667, 0.6667, 0.3124], ["H", 0.8333, 0.0, 0.3124], ["H", 0.6667, 0.1667, 0.3124], ["H", 0.8333, 0.5, 0.3124], ["H", 0.0, 0.8333, 0.3124], ["H", 0.0, 0.3333, 0.3124], ["Si", 0.9986, 0.4973, 0.9985], ["Si", 0.1724, 0.8361, 0.999], ["Si", 0.0097, 0.004, 0.9981], ["Si", 0.1637, 0.3344, 0.9989], ["Si", 0.3321, 0.6652, 0.0109], ["Si", 0.3381, 0.1723, 0.9982], ["Si", 0.5045, 0.5049, 0.9986], ["Si", 0.6686, 0.8322, 0.999], ["Si", 0.4986, 0.0021, 0.9999], ["Si", 0.6694, 0.3357, 0.9983], ["Si", 0.8393, 0.6709, 0.9981], ["Si", 0.8339, 0.165, 0.9976], ["C", 0.1649, 0.666, 0.0128], ["C", 0.3342, 0.0034, 0.0124], ["C", 0.1711, 0.1719, 0.0119], ["C", 0.3345, 0.4985, 0.0127], ["C", 0.5011, 0.8342, 0.013], ["C", 0.5033, 0.3377, 0.0117], ["C", 0.6701, 0.6681, 0.012], ["C", 0.8365, 0.9998, 0.0111], ["C", 0.6681, 0.1672, 0.0116], ["C", 0.8357, 0.5022, 0.0117], ["C", 0.0051, 0.8353, 0.0117], ["C", 0.9985, 0.3325, 0.012], ["Si", 0.1646, 0.6666, 0.0512], ["Si", 0.3332, 0.0016, 0.0499], ["Si", 0.167, 0.1671, 0.0496], ["Si", 0.3336, 0.498, 0.0512], ["Si", 0.5017, 0.835, 0.0513], ["Si", 0.501, 0.3341, 0.0496], ["Si", 0.6682, 0.6668, 0.0497], ["Si", 0.8346, 0.0001, 0.0493], ["Si", 0.6673, 0.1675, 0.0496], ["Si", 0.8332, 0.5, 0.0495], ["Si", 0.0008, 0.8341, 0.0496], ["Si", 0.9985, 0.3321, 0.0497], ["C", 0.1667, 0.5, 0.0628], ["C", 0.3333, 0.8333, 0.0628], ["C", 0.1667, 1.0, 0.0628], ["C", 0.3333, 0.3333, 0.0628], ["C", 0.5, 0.6667, 0.0628], ["C", 0.5, 0.1667, 0.0628], ["C", 0.6667, 0.5, 0.0628], ["C", 0.8333, 0.8333, 0.0628], ["C", 0.6667, 1.0, 0.0628], ["C", 0.8333, 0.3333, 0.0628], ["C", 0.0, 0.6667, 0.0628], ["C", 0.0, 0.1667, 0.0628], ["Si", 0.1667, 0.5, 0.1007], ["Si", 0.3333, 0.8333, 0.1007], ["Si", 0.1667, 1.0, 0.1007], ["Si", 0.3333, 0.3333, 0.1007], ["Si", 0.5, 0.6667, 0.1007], ["Si", 0.5, 0.1667, 0.1007], ["Si", 0.6667, 0.5, 0.1007], ["Si", 0.8333, 0.8333, 0.1007], ["Si", 0.6667, 1.0, 0.1007], ["Si", 0.8333, 0.3333, 0.1007], ["Si", 0.0, 0.6667, 0.1007], ["Si", 0.0, 0.1667, 0.1007], ["C", 0.1667, 0.6667, 0.1133], ["C", 0.3333, 0.0, 0.1133], ["C", 0.1667, 0.1667, 0.1133], ["C", 0.3333, 0.5, 0.1133], ["C", 0.5, 0.8333, 0.1133], ["C", 0.5, 0.3333, 0.1133], ["C", 0.6667, 0.6667, 0.1133], ["C", 0.8333, 0.0, 0.1133], ["C", 0.6667, 0.1667, 0.1133], ["C", 0.8333, 0.5, 0.1133], ["C", 0.0, 0.8333, 0.1133], ["C", 0.0, 0.3333, 0.1133], ["Si", 0.1667, 0.6667, 0.151], ["Si", 0.3333, 0.0, 0.151], ["Si", 0.1667, 0.1667, 0.151], ["Si", 0.3333, 0.5, 0.151], ["Si", 0.5, 0.8333, 0.151], ["Si", 0.5, 0.3333, 0.151], ["Si", 0.6667, 0.6667, 0.151], ["Si", 0.8333, 0.0, 0.151], ["Si", 0.6667, 0.1667, 0.151], ["Si", 0.8333, 0.5, 0.151], ["Si", 0.0, 0.8333, 0.151], ["Si", 0.0, 0.3333, 0.151], ["C", 1.0, 0.5, 0.1635], ["C", 0.1667, 0.8333, 0.1635], ["C", 0.0, 0.0, 0.1635], ["C", 0.1667, 0.3333, 0.1635], ["C", 0.3333, 0.6667, 0.1635], ["C", 0.3333, 0.1667, 0.1635], ["C", 0.5, 0.5, 0.1635], ["C", 0.6667, 0.8333, 0.1635], ["C", 0.5, 1.0, 0.1635], ["C", 0.6667, 0.3333, 0.1635], ["C", 0.8333, 0.6667, 0.1635], ["C", 0.8333, 0.1667, 0.1635], ["Si", 1.0, 0.5, 0.2013], ["Si", 0.1667, 0.8333, 0.2013], ["Si", 0.0, 0.0, 0.2013], ["Si", 0.1667, 0.3333, 0.2013], ["Si", 0.3333, 0.6667, 0.2013], ["Si", 0.3333, 0.1667, 0.2013], ["Si", 0.5, 0.5, 0.2013], ["Si", 0.6667, 0.8333, 0.2013], ["Si", 0.5, 1.0, 0.2013], ["Si", 0.6667, 0.3333, 0.2013], ["Si", 0.8333, 0.6667, 0.2013], ["Si", 0.8333, 0.1667, 0.2013], ["C", 0.1667, 0.6667, 0.2139], ["C", 0.3333, 0.0, 0.2139], ["C", 0.1667, 0.1667, 0.2139], ["C", 0.3333, 0.5, 0.2139], ["C", 0.5, 0.8333, 0.2139], ["C", 0.5, 0.3333, 0.2139], ["C", 0.6667, 0.6667, 0.2139], ["C", 0.8333, 0.0, 0.2139], ["C", 0.6667, 0.1667, 0.2139], ["C", 0.8333, 0.5, 0.2139], ["C", 0.0, 0.8333, 0.2139], ["C", 0.0, 0.3333, 0.2139], ["H", 0.1667, 0.6667, 0.2353], ["H", 0.3333, 0.0, 0.2353], ["H", 0.1667, 0.1667, 0.2353], ["H", 0.3333, 0.5, 0.2353], ["H", 0.5, 0.8333, 0.2353], ["H", 0.5, 0.3333, 0.2353], ["H", 0.6667, 0.6667, 0.2353], ["H", 0.8333, 0.0, 0.2353], ["H", 0.6667, 0.1667, 0.2353], ["H", 0.8333, 0.5, 0.2353], ["H", 0.0, 0.8333, 0.2353], ["H", 0.0, 0.3333, 0.2353], ["O", 0.3456, 0.0426, 0.7065], ["Sr", 0.2056, 0.4803, 0.8614], ["Sr", 0.001, 0.3416, 0.9322], ["Sr", 0.0264, 0.6685, 0.9339], ["Sr", 0.4842, 0.6843, 0.6635], ["Si", 0.7338, 0.4057, 0.8815], ["O", 0.0315, 0.0102, 0.9661], ["Sr", 0.842, 0.1843, 0.7286], ["O", 0.186, 0.8245, 0.9668], ["O", 0.7597, 0.8591, 0.6376], ["O", 0.6482, 0.9371, 0.8332], ["Sr", 0.6165, 0.0856, 0.6681], ["Sr", 0.2057, 0.9949, 0.9349], ["O", 0.6697, 0.3374, 0.9659], ["O", 0.8463, 0.8597, 0.8435], ["O", 0.819, 0.1535, 0.5825], ["O", 0.1302, 0.4815, 0.8146], ["O", 0.4791, 0.7059, 0.7529], ["O", 0.8652, 0.2102, 0.649], ["O", 0.1672, 0.3523, 0.9667], ["Sr", 0.9096, 0.9884, 0.6754], ["O", 0.3456, 0.1794, 0.9657], ["O", 0.0981, 0.9455, 0.7726], ["O", 0.9232, 0.7729, 0.6983], ["O", 0.2698, 0.4817, 0.6444], ["O", 0.1652, 0.3358, 0.5823], ["O", 0.1644, 0.8302, 0.584], ["O", 0.3769, 0.7411, 0.8662], ["O", 0.2336, 0.0864, 0.842], ["O", 0.3409, 0.1881, 0.5815], ["Sr", 0.19, 0.6288, 0.6131], ["O", 0.6668, 0.3683, 0.5793], ["O", 0.6704, 0.953, 0.7053], ["Si", 0.3327, 0.7812, 0.895], ["O", 0.8451, 0.6767, 0.9655], ["O", 0.9868, 0.4933, 0.5821], ["Si", 0.8123, 0.968, 0.825], ["O", 0.2148, 0.6484, 0.7053], ["O", 0.7035, 0.1803, 0.7698], ["O", 0.4964, 0.5145, 0.966], ["Sr", 0.3208, 0.3429, 0.9376], ["Sr", 0.6007, 0.8812, 0.6044], ["O", 0.9296, 0.1384, 0.8316], ["Sr", 0.0562, 0.4218, 0.6738], ["Sr", 0.3586, 0.0336, 0.6145], ["Sr", 0.4155, 0.3029, 0.8623], ["O", 0.0084, 0.5041, 0.9664], ["O", 0.7684, 0.3424, 0.8543], ["Sr", 0.8051, 0.3427, 0.6164], ["O", 0.2347, 0.3088, 0.8919], ["Sr", 0.6199, 0.3379, 0.745], ["O", 0.4844, 0.8977, 0.9101], ["Sr", 0.3712, 0.5326, 0.7918], ["O", 0.5319, 0.5176, 0.5788], ["O", 0.141, 0.0241, 0.6467], ["Sr", 0.3039, 0.9044, 0.8388], ["Sr", 0.0308, 0.0841, 0.8756], ["O", 0.5317, 0.2345, 0.6474], ["Sr", 0.839, 0.9458, 0.9373], ["O", 0.994, 0.5968, 0.6472], ["Sr", 0.1769, 0.0846, 0.7348], ["Sr", 0.6366, 0.1436, 0.9371], ["O", 0.9784, 0.98, 0.5814], ["Sr", 0.9635, 0.7379, 0.8693], ["Sr", 0.8633, 0.3209, 0.8084], ["Sr", 0.9485, 0.8043, 0.6171], ["Si", 0.1375, 0.633, 0.8044], ["Sr", 0.414, 0.8573, 0.7244], ["O", 0.2274, 0.8493, 0.8896], ["O", 0.2956, 0.3152, 0.764], ["Sr", 0.3548, 0.3761, 0.6121], ["O", 0.8101, 0.9284, 0.7937], ["O", 0.6914, 0.533, 0.8756], ["Sr", 0.1468, 0.1382, 0.8011], ["O", 0.2418, 0.6323, 0.9131], ["O", 0.8082, 0.3796, 0.7105], ["Sr", 0.9896, 0.1495, 0.6136], ["O", 0.4868, 0.9831, 0.968], ["O", 0.6849, 0.5265, 0.6224], ["O", 0.8151, 0.6571, 0.578], ["O", 0.0813, 0.2298, 0.7075], ["Sr", 0.6772, 0.0899, 0.8733], ["O", 0.9812, 0.8816, 0.9071], ["O", 0.8349, 0.1624, 0.965], ["Sr", 0.3499, 0.224, 0.6753], ["Sr", 0.5774, 0.9176, 0.784], ["Sr", 0.9066, 0.7451, 0.7917], ["Sr", 0.5878, 0.6988, 0.8595], ["Sr", 0.7514, 0.5229, 0.6722], ["O", 0.4124, 0.4941, 0.8378], ["Sr", 0.4077, 0.746, 0.9521], ["O", 0.5915, 0.2676, 0.8959], ["O", 0.8683, 0.4772, 0.9031], ["O", 0.0731, 0.6966, 0.8279], ["Sr", 0.3035, 0.4686, 0.7252], ["Sr", 0.9774, 0.618, 0.7324], ["O", 0.4297, 0.8647, 0.6415], ["Si", 0.6748, 0.5166, 0.5912], ["O", 0.7573, 0.5838, 0.756], ["O", 0.5209, 0.516, 0.6967], ["O", 0.3084, 0.7551, 0.7995], ["O", 0.0231, 0.5831, 0.7797], ["Sr", 0.6893, 0.7218, 0.7275], ["O", 0.5071, 0.0113, 0.581], ["O", 0.6469, 0.8222, 0.9671], ["Sr", 0.6757, 0.5107, 0.9375], ["O", 0.3756, 0.6802, 0.5811], ["O", 0.852, 0.1259, 0.9036], ["Sr", 0.1545, 0.8201, 0.6753]]}, "structure_after_r2scan": {"lattice_angstrom": [[9.228, 5.328, 0.0], [-9.228, 5.328, 0.0], [0.0, 0.0, 50.032]], "sites_fractional": [["Si", 0.9979, 0.4971, 0.5498], ["Si", 0.1655, 0.8304, 0.5514], ["Si", 0.9965, 0.995, 0.55], ["Si", 0.1638, 0.3318, 0.55], ["Si", 0.3381, 0.6668, 0.5498], ["Si", 0.3299, 0.168, 0.5497], ["Si", 0.4975, 0.4992, 0.5453], ["Si", 0.6667, 0.8352, 0.5393], ["Si", 0.4987, 0.0063, 0.5494], ["Si", 0.6648, 0.3356, 0.5456], ["Si", 0.8354, 0.6669, 0.5452], ["Si", 0.8303, 0.167, 0.55], ["C", 0.1682, 0.6656, 0.5374], ["C", 0.3301, 0.9997, 0.5368], ["C", 0.1622, 0.1643, 0.5366], ["C", 0.3316, 0.4991, 0.5357], ["C", 0.4997, 0.8368, 0.5356], ["C", 0.4971, 0.3328, 0.5344], ["C", 0.6663, 0.667, 0.5338], ["C", 0.8342, 0.0021, 0.5355], ["C", 0.6662, 0.1687, 0.5358], ["C", 0.8341, 0.5003, 0.5344], ["C", 0.0013, 0.833, 0.5359], ["C", 0.9978, 0.3314, 0.5363], ["Si", 0.1668, 0.6661, 0.4988], ["Si", 0.3322, 0.9999, 0.4986], ["Si", 0.1657, 0.1658, 0.4985], ["Si", 0.3315, 0.4988, 0.4978], ["Si", 0.4988, 0.8341, 0.4969], ["Si", 0.4982, 0.332, 0.4971], ["Si", 0.6666, 0.6662, 0.4959], ["Si", 0.8348, 0.0018, 0.497], ["Si", 0.6667, 0.1674, 0.4978], ["Si", 0.8347, 0.5, 0.4971], ["Si", 0.0018, 0.8338, 0.4979], ["Si", 0.9995, 0.333, 0.4984], ["C", 0.1667, 0.5, 0.4849], ["C", 0.3333, 0.8333, 0.4849], ["C", 0.1667, 1.0, 0.4849], ["C", 0.3333, 0.3333, 0.4849], ["C", 0.5, 0.6667, 0.4849], ["C", 0.5, 0.1667, 0.4849], ["C", 0.6667, 0.5, 0.4849], ["C", 0.8333, 0.8333, 0.4849], ["C", 0.6667, 1.0, 0.4849], ["C", 0.8333, 0.3333, 0.4849], ["C", 0.0, 0.6667, 0.4849], ["C", 0.0, 0.1667, 0.4849], ["Si", 0.1667, 0.5, 0.4471], ["Si", 0.3333, 0.8333, 0.4471], ["Si", 0.1667, 1.0, 0.4471], ["Si", 0.3333, 0.3333, 0.4471], ["Si", 0.5, 0.6667, 0.4471], ["Si", 0.5, 0.1667, 0.4471], ["Si", 0.6667, 0.5, 0.4471], ["Si", 0.8333, 0.8333, 0.4471], ["Si", 0.6667, 1.0, 0.4471], ["Si", 0.8333, 0.3333, 0.4471], ["Si", 0.0, 0.6667, 0.4471], ["Si", 0.0, 0.1667, 0.4471], ["C", 0.1667, 0.6667, 0.4345], ["C", 0.3333, 0.0, 0.4345], ["C", 0.1667, 0.1667, 0.4345], ["C", 0.3333, 0.5, 0.4345], ["C", 0.5, 0.8333, 0.4345], ["C", 0.5, 0.3333, 0.4345], ["C", 0.6667, 0.6667, 0.4345], ["C", 0.8333, 0.0, 0.4345], ["C", 0.6667, 0.1667, 0.4345], ["C", 0.8333, 0.5, 0.4345], ["C", 0.0, 0.8333, 0.4345], ["C", 0.0, 0.3333, 0.4345], ["Si", 0.1667, 0.6667, 0.3968], ["Si", 0.3333, 0.0, 0.3968], ["Si", 0.1667, 0.1667, 0.3968], ["Si", 0.3333, 0.5, 0.3968], ["Si", 0.5, 0.8333, 0.3968], ["Si", 0.5, 0.3333, 0.3968], ["Si", 0.6667, 0.6667, 0.3968], ["Si", 0.8333, 0.0, 0.3968], ["Si", 0.6667, 0.1667, 0.3968], ["Si", 0.8333, 0.5, 0.3968], ["Si", 0.0, 0.8333, 0.3968], ["Si", 0.0, 0.3333, 0.3968], ["C", 1.0, 0.5, 0.3843], ["C", 0.1667, 0.8333, 0.3843], ["C", 0.0, 0.0, 0.3843], ["C", 0.1667, 0.3333, 0.3843], ["C", 0.3333, 0.6667, 0.3843], ["C", 0.3333, 0.1667, 0.3843], ["C", 0.5, 0.5, 0.3843], ["C", 0.6667, 0.8333, 0.3843], ["C", 0.5, 1.0, 0.3843], ["C", 0.6667, 0.3333, 0.3843], ["C", 0.8333, 0.6667, 0.3843], ["C", 0.8333, 0.1667, 0.3843], ["Si", 1.0, 0.5, 0.3464], ["Si", 0.1667, 0.8333, 0.3464], ["Si", 0.0, 0.0, 0.3464], ["Si", 0.1667, 0.3333, 0.3464], ["Si", 0.3333, 0.6667, 0.3464], ["Si", 0.3333, 0.1667, 0.3464], ["Si", 0.5, 0.5, 0.3464], ["Si", 0.6667, 0.8333, 0.3464], ["Si", 0.5, 1.0, 0.3464], ["Si", 0.6667, 0.3333, 0.3464], ["Si", 0.8333, 0.6667, 0.3464], ["Si", 0.8333, 0.1667, 0.3464], ["C", 0.1667, 0.6667, 0.3338], ["C", 0.3333, 0.0, 0.3338], ["C", 0.1667, 0.1667, 0.3338], ["C", 0.3333, 0.5, 0.3338], ["C", 0.5, 0.8333, 0.3338], ["C", 0.5, 0.3333, 0.3338], ["C", 0.6667, 0.6667, 0.3338], ["C", 0.8333, 0.0, 0.3338], ["C", 0.6667, 0.1667, 0.3338], ["C", 0.8333, 0.5, 0.3338], ["C", 0.0, 0.8333, 0.3338], ["C", 0.0, 0.3333, 0.3338], ["H", 0.1667, 0.6667, 0.3124], ["H", 0.3333, 0.0, 0.3124], ["H", 0.1667, 0.1667, 0.3124], ["H", 0.3333, 0.5, 0.3124], ["H", 0.5, 0.8333, 0.3124], ["H", 0.5, 0.3333, 0.3124], ["H", 0.6667, 0.6667, 0.3124], ["H", 0.8333, 0.0, 0.3124], ["H", 0.6667, 0.1667, 0.3124], ["H", 0.8333, 0.5, 0.3124], ["H", 0.0, 0.8333, 0.3124], ["H", 0.0, 0.3333, 0.3124], ["Si", 0.9977, 0.495, 0.9988], ["Si", 0.1699, 0.8337, 0.9989], ["Si", 0.0059, 0.002, 0.9984], ["Si", 0.1629, 0.3321, 0.9993], ["Si", 0.3311, 0.6638, 0.0107], ["Si", 0.3353, 0.168, 0.9983], ["Si", 0.502, 0.5023, 0.9991], ["Si", 0.6642, 0.8282, 0.9993], ["Si", 0.4965, 0.9996, 0.0], ["Si", 0.6678, 0.3364, 0.9985], ["Si", 0.8381, 0.6694, 0.9987], ["Si", 0.8318, 0.1636, 0.9981], ["C", 0.1638, 0.6644, 0.0128], ["C", 0.3324, 0.0007, 0.0124], ["C", 0.1691, 0.1691, 0.0119], ["C", 0.333, 0.4974, 0.0128], ["C", 0.4996, 0.8329, 0.0133], ["C", 0.5005, 0.3349, 0.0116], ["C", 0.6685, 0.6658, 0.0121], ["C", 0.8333, 0.9974, 0.011], ["C", 0.6662, 0.1666, 0.0114], ["C", 0.835, 0.501, 0.0119], ["C", 0.0038, 0.8346, 0.0118], ["C", 0.9974, 0.3303, 0.0121], ["Si", 0.1645, 0.6663, 0.0512], ["Si", 0.3327, 0.001, 0.0499], ["Si", 0.1666, 0.1666, 0.0496], ["Si", 0.3333, 0.4979, 0.0513], ["Si", 0.5013, 0.8346, 0.0514], ["Si", 0.5005, 0.3336, 0.0495], ["Si", 0.6679, 0.6663, 0.0498], ["Si", 0.8339, 0.9994, 0.0493], ["Si", 0.6667, 0.1674, 0.0495], ["Si", 0.8331, 0.4996, 0.0496], ["Si", 0.0008, 0.8341, 0.0496], ["Si", 0.9983, 0.3316, 0.0498], ["C", 0.1667, 0.5, 0.0628], ["C", 0.3333, 0.8333, 0.0628], ["C", 0.1667, 1.0, 0.0628], ["C", 0.3333, 0.3333, 0.0628], ["C", 0.5, 0.6667, 0.0628], ["C", 0.5, 0.1667, 0.0628], ["C", 0.6667, 0.5, 0.0628], ["C", 0.8333, 0.8333, 0.0628], ["C", 0.6667, 1.0, 0.0628], ["C", 0.8333, 0.3333, 0.0628], ["C", 0.0, 0.6667, 0.0628], ["C", 0.0, 0.1667, 0.0628], ["Si", 0.1667, 0.5, 0.1007], ["Si", 0.3333, 0.8333, 0.1007], ["Si", 0.1667, 1.0, 0.1007], ["Si", 0.3333, 0.3333, 0.1007], ["Si", 0.5, 0.6667, 0.1007], ["Si", 0.5, 0.1667, 0.1007], ["Si", 0.6667, 0.5, 0.1007], ["Si", 0.8333, 0.8333, 0.1007], ["Si", 0.6667, 1.0, 0.1007], ["Si", 0.8333, 0.3333, 0.1007], ["Si", 0.0, 0.6667, 0.1007], ["Si", 0.0, 0.1667, 0.1007], ["C", 0.1667, 0.6667, 0.1133], ["C", 0.3333, 0.0, 0.1133], ["C", 0.1667, 0.1667, 0.1133], ["C", 0.3333, 0.5, 0.1133], ["C", 0.5, 0.8333, 0.1133], ["C", 0.5, 0.3333, 0.1133], ["C", 0.6667, 0.6667, 0.1133], ["C", 0.8333, 0.0, 0.1133], ["C", 0.6667, 0.1667, 0.1133], ["C", 0.8333, 0.5, 0.1133], ["C", 0.0, 0.8333, 0.1133], ["C", 0.0, 0.3333, 0.1133], ["Si", 0.1667, 0.6667, 0.151], ["Si", 0.3333, 0.0, 0.151], ["Si", 0.1667, 0.1667, 0.151], ["Si", 0.3333, 0.5, 0.151], ["Si", 0.5, 0.8333, 0.151], ["Si", 0.5, 0.3333, 0.151], ["Si", 0.6667, 0.6667, 0.151], ["Si", 0.8333, 0.0, 0.151], ["Si", 0.6667, 0.1667, 0.151], ["Si", 0.8333, 0.5, 0.151], ["Si", 0.0, 0.8333, 0.151], ["Si", 0.0, 0.3333, 0.151], ["C", 1.0, 0.5, 0.1635], ["C", 0.1667, 0.8333, 0.1635], ["C", 0.0, 0.0, 0.1635], ["C", 0.1667, 0.3333, 0.1635], ["C", 0.3333, 0.6667, 0.1635], ["C", 0.3333, 0.1667, 0.1635], ["C", 0.5, 0.5, 0.1635], ["C", 0.6667, 0.8333, 0.1635], ["C", 0.5, 1.0, 0.1635], ["C", 0.6667, 0.3333, 0.1635], ["C", 0.8333, 0.6667, 0.1635], ["C", 0.8333, 0.1667, 0.1635], ["Si", 1.0, 0.5, 0.2013], ["Si", 0.1667, 0.8333, 0.2013], ["Si", 0.0, 0.0, 0.2013], ["Si", 0.1667, 0.3333, 0.2013], ["Si", 0.3333, 0.6667, 0.2013], ["Si", 0.3333, 0.1667, 0.2013], ["Si", 0.5, 0.5, 0.2013], ["Si", 0.6667, 0.8333, 0.2013], ["Si", 0.5, 1.0, 0.2013], ["Si", 0.6667, 0.3333, 0.2013], ["Si", 0.8333, 0.6667, 0.2013], ["Si", 0.8333, 0.1667, 0.2013], ["C", 0.1667, 0.6667, 0.2139], ["C", 0.3333, 0.0, 0.2139], ["C", 0.1667, 0.1667, 0.2139], ["C", 0.3333, 0.5, 0.2139], ["C", 0.5, 0.8333, 0.2139], ["C", 0.5, 0.3333, 0.2139], ["C", 0.6667, 0.6667, 0.2139], ["C", 0.8333, 0.0, 0.2139], ["C", 0.6667, 0.1667, 0.2139], ["C", 0.8333, 0.5, 0.2139], ["C", 0.0, 0.8333, 0.2139], ["C", 0.0, 0.3333, 0.2139], ["H", 0.1667, 0.6667, 0.2353], ["H", 0.3333, 0.0, 0.2353], ["H", 0.1667, 0.1667, 0.2353], ["H", 0.3333, 0.5, 0.2353], ["H", 0.5, 0.8333, 0.2353], ["H", 0.5, 0.3333, 0.2353], ["H", 0.6667, 0.6667, 0.2353], ["H", 0.8333, 0.0, 0.2353], ["H", 0.6667, 0.1667, 0.2353], ["H", 0.8333, 0.5, 0.2353], ["H", 0.0, 0.8333, 0.2353], ["H", 0.0, 0.3333, 0.2353], ["O", 0.2971, 0.0153, 0.7082], ["Sr", 0.1575, 0.4446, 0.8628], ["Sr", 0.0026, 0.3321, 0.9334], ["Sr", 0.0154, 0.655, 0.9342], ["Sr", 0.4615, 0.6714, 0.6638], ["Si", 0.691, 0.3847, 0.8823], ["O", 0.0224, 0.0088, 0.9661], ["Sr", 0.7929, 0.1482, 0.7283], ["O", 0.1794, 0.8192, 0.9666], ["O", 0.704, 0.8012, 0.6402], ["O", 0.6046, 0.9143, 0.835], ["Sr", 0.579, 0.0747, 0.6685], ["Sr", 0.182, 0.9844, 0.9351], ["O", 0.6691, 0.3442, 0.966], ["O", 0.7998, 0.8319, 0.8453], ["O", 0.8194, 0.1523, 0.5823], ["O", 0.0779, 0.4523, 0.817], ["O", 0.4304, 0.6768, 0.7535], ["O", 0.8302, 0.1764, 0.648], ["O", 0.1691, 0.3479, 0.967], ["Sr", 0.8599, 0.963, 0.674], ["O", 0.3391, 0.1682, 0.9656], ["O", 0.0437, 0.9122, 0.7735], ["O", 0.8745, 0.7337, 0.6998], ["O", 0.2381, 0.4521, 0.6444], ["O", 0.1686, 0.3374, 0.5823], ["O", 0.1566, 0.8236, 0.5839], ["O", 0.3247, 0.7039, 0.8657], ["O", 0.1924, 0.0583, 0.8435], ["O", 0.3363, 0.1849, 0.5818], ["Sr", 0.1809, 0.6209, 0.6128], ["O", 0.6623, 0.3606, 0.5787], ["O", 0.6206, 0.9205, 0.7037], ["Si", 0.3011, 0.7498, 0.8956], ["O", 0.8456, 0.6767, 0.9662], ["O", 0.9826, 0.4883, 0.5819], ["Si", 0.7651, 0.9377, 0.8262], ["O", 0.1617, 0.6149, 0.7067], ["O", 0.6515, 0.1426, 0.7695], ["O", 0.4912, 0.5091, 0.9664], ["Sr", 0.3213, 0.3347, 0.9378], ["Sr", 0.5908, 0.8782, 0.6058], ["O", 0.8878, 0.1081, 0.8314], ["Sr", 0.0239, 0.3979, 0.6732], ["Sr", 0.3384, 0.0188, 0.6134], ["Sr", 0.378, 0.2774, 0.863], ["O", 0.008, 0.4983, 0.9666], ["O", 0.7144, 0.317, 0.8544], ["Sr", 0.8013, 0.3338, 0.6147], ["O", 0.2003, 0.2788, 0.894], ["Sr", 0.5668, 0.2965, 0.7439], ["O", 0.4619, 0.8637, 0.908], ["Sr", 0.3127, 0.5008, 0.7929], ["O", 0.5274, 0.5128, 0.5786], ["O", 0.0905, 0.9969, 0.6482], ["Sr", 0.2553, 0.871, 0.8407], ["Sr", 0.9951, 0.0571, 0.876], ["O", 0.483, 0.2208, 0.6492], ["Sr", 0.8249, 0.9458, 0.9385], ["O", 0.9683, 0.5715, 0.6471], ["Sr", 0.1216, 0.0511, 0.7356], ["Sr", 0.6308, 0.1491, 0.9388], ["O", 0.9708, 0.9749, 0.582], ["Sr", 0.913, 0.7054, 0.8708], ["Sr", 0.8143, 0.2887, 0.8088], ["Sr", 0.9247, 0.7895, 0.6178], ["Si", 0.0854, 0.6024, 0.806], ["Sr", 0.368, 0.8274, 0.724], ["O", 0.196, 0.8207, 0.8931], ["O", 0.2319, 0.2823, 0.7653], ["Sr", 0.3594, 0.3723, 0.613], ["O", 0.7541, 0.8882, 0.7953], ["O", 0.6387, 0.5063, 0.8774], ["Sr", 0.0979, 0.104, 0.8024], ["O", 0.2178, 0.6029, 0.9144], ["O", 0.7519, 0.3365, 0.7097], ["Sr", 0.9975, 0.1565, 0.6127], ["O", 0.4839, 0.9773, 0.9681], ["O", 0.6708, 0.5058, 0.6218], ["O", 0.8082, 0.6488, 0.5782], ["O", 0.0341, 0.1991, 0.7078], ["Sr", 0.6432, 0.0697, 0.8752], ["O", 0.9453, 0.8582, 0.9077], ["O", 0.8304, 0.1603, 0.9654], ["Sr", 0.2934, 0.1966, 0.6762], ["Sr", 0.5257, 0.8841, 0.7854], ["Sr", 0.8535, 0.7085, 0.7925], ["Sr", 0.5396, 0.6714, 0.8602], ["Sr", 0.7009, 0.4898, 0.6715], ["O", 0.3634, 0.4622, 0.8385], ["Sr", 0.3933, 0.7389, 0.9528], ["O", 0.5587, 0.2471, 0.8985], ["O", 0.8367, 0.4712, 0.9012], ["O", 0.0219, 0.67, 0.8288], ["Sr", 0.2559, 0.44, 0.726], ["Sr", 0.9247, 0.5766, 0.7329], ["O", 0.4101, 0.8534, 0.6411], ["Si", 0.6674, 0.5065, 0.5905], ["O", 0.7047, 0.5424, 0.7563], ["O", 0.4733, 0.4851, 0.6981], ["O", 0.2567, 0.7228, 0.8008], ["O", 0.9719, 0.548, 0.781], ["Sr", 0.6419, 0.6843, 0.7283], ["O", 0.5032, 0.0107, 0.5815], ["O", 0.6353, 0.8127, 0.9674], ["Sr", 0.6735, 0.5218, 0.938], ["O", 0.372, 0.6791, 0.5815], ["O", 0.8313, 0.1209, 0.9039], ["Sr", 0.1026, 0.7893, 0.677]]}, "definitions": "The barrier for holes is the channel's valence edge less the insulator's, and that for electrons is the insulator's conduction edge less the channel's. By our own rule, the glass's valence edge passes over one filled level for every 20 anions, which in oxides usually puts it 0.2 to 0.7 eV under the highest, and with nitrogen can put it further. Its conduction edge passes over up to as many empty levels that are spread over fewer than ten atoms.", "notes_on_the_results": {"known_limit": "Against 12 measured cases on GaN and SiC, ten of this method's conduction edges were within about 0.8 eV, as often high as low. MgO's was about 3 eV too low, and that of an oxide of Al and Ti 1.5 eV too high. So a change in the barrier for electrons between insulators was no better than predicting none. "}, "run_times": ["r²SCAN and HSE06 on the channel's crystal (8 atoms): 8 s on 16 vCPUs (Intel Xeon).", "melt, quench and vibrations of the glass with PET-MAD, 6 runs (103 atoms): 1,619 to 1,664 s each on 4 vCPUs (AMD EPYC).", "r²SCAN relaxation of the glass in the DFT code, 6 runs (103 atoms): 164 to 720 s each on 16 vCPUs (AMD EPYC, Intel Xeon).", "levels of the glass in the DFT code, once with HSE06 and twice with dielectric-dependent PBE0, 6 runs (103 atoms): 266 to 634 s each on 16 vCPUs (AMD EPYC, Intel Xeon).", "melt and quench of the insulator on the channel with PET-MAD, 10 runs (277 atoms): 716 to 1,211 s each on 16 vCPUs (AMD EPYC).", "r²SCAN relaxation of the stack in the DFT code, 10 runs (373 atoms): 279 to 687 s each on 16 vCPUs (AMD EPYC, Intel Xeon)."]}